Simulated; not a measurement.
{"formula": "FeSb2S4", "space_group": "Pnma", "property": "lattice thermal conductivity", "of": {"temperature_K": 600}, "method": {"name": "the phonons' Boltzmann equation with three-phonon, four-phonon and isotope scattering but none by spins, and wave-like tunnelling between branches, on forces from r²SCAN", "program": "The DFT code, phono3py 4.13 and FourPhonon 1.3, with our own scripts for the force constants", "known_error": "In our tests near 300 K, some in PBEsol, crystals that were too anharmonic for this method or had imaginary modes came out at 0.3 to 4 times the measured value."}, "notes": ["An element's sites are numbered in the order in which the structure lists them.", "Wavevectors q are in the reciprocal axes of the conventional cell.", "The values leave out spin–orbit coupling.", "The remaining notes are on the crystal's structure and ground state.", "r²SCAN can choose the wrong magnetic order, or give one to a crystal that really has none."], "caution": "Some of these results are doubtful; see the notes after them.", "structure": {"cell": {"a": 11.589, "b": 3.753, "c": 14.387}, "sites": [["Fe", "4c", 0.1818, 0.25, 0.1656], ["Sb", "4c", 0.0386, 0.25, 0.6183], ["Sb", "4c", 0.3576, 0.25, 0.4392], ["S", "4c", 0.0737, 0.25, 0.3077], ["S", "4c", 0.201, 0.25, 0.7257], ["S", "4c", 0.2711, 0.25, 0.0081], ["S", "4c", 0.4506, 0.25, 0.5951]], "relaxed_in": "r²SCAN", "starting_structure": "a measured one from the Crystallography Open Database"}, "values": {"conductivity_W_per_m_K": null}, "ground_state": {"method": "r²SCAN", "program": "dft", "energy_above_hull_meV_per_atom": 37, "magnetic_order": "antiferromagnetic"}, "notes_on_the_results": {"notes": ["The conductivity isn't settled, since at 600 K the calculated widths of its phonons are on average 10.8% of their frequencies, and we trust this perturbation theory only up to 8%. The fitted force constants give no imaginary phonon.", "The solution itself came to 0.76 W/(m K), as a mean over directions. That and the figures below may be far off, and count as no values. In our tests, crystals that were too anharmonic mostly came out at 0.4 to 0.9 times their measured conductivities, but CuI at 4 times. The force constants were fitted to the forces in 26 randomly displaced supercells, with Born charges found by perturbation theory with PBEsol+U, on the crystal as relaxed in that, with a U of 3.5 eV on Fe.", "By direction, the solution came to 0.61 W/(m K) along a, 1.21 along b and 0.46 along c.", "The forces are those of the antiferromagnetic state that was calculated, at 0 K. Its spins then have less symmetry than the crystal, so the fit averages the force constants over their domains, and misses the harmonic forces by 0.6%. Heat that the spins carry is left out, and so is their scattering of phonons. That scattering would lower the lattice's part, above all where the spins are disordered. In our test at 300 K, MnF₂, MnO and MnTe, and NiO and Fe₂O₃ with a U, came out at 0.7 to 1.4 times their measured conductivities, but Cr₂O₃ at 3.4 times.", "The heat capacity is 1.82 MJ/(m³ K). In displacements as large as classical thermal motion's, the cubic forces are 27% of the harmonic ones. The strongest bonds set that figure, which says little of a loosely held atom. Over all the modes, most of which carry little heat, the phonons' widths are on average 10.8% of their frequencies. Four-phonon collisions make 16% of the scattering of those that carry the heat.", "Half of the heat is carried by phonons below 34 cm⁻¹, and nine tenths below 94, in a spectrum that reaches 350. Half is carried by free paths of over 8.2 nm, in modes that hold 0.77% of the heat capacity. Half is carried by phonons that are faster than 1.8 km/s, and half by those that live longer than 4.5 ps. These medians follow whichever modes still carry the heat, so more scattering can raise them. Those figures are of the mean over directions. In the worst one, half of the heat is carried by modes that hold 0.06% of the heat capacity, and the carriers' velocities have a median component that way of 1.4 km/s, and their lifetimes a median of 13 ps. In the best, those are 1.5%, 1.5 km/s and 2.4 ps.", "By frequency, in steps of 20 cm⁻¹ from zero, the shares of the heat are 26, 33, 16, 10, 7, 2, 1 and 1%, with 5% above 160. By branch, counted from the lowest at each wavevector, the first 6 carry 27, 15, 16, 3, 5 and 3%, and the other 78 together 31%.", "These are the 8 modes with the largest shares of the heat on this mesh of 195 wavevectors, each with its number of equivalent wavevectors, its frequency, speed and lifetime, and their joint share: branch 3 at q = (1/5, 0, 0), ×2, 19 cm⁻¹, 3.2 km/s, 24 ps, 4.7%; branch 1 at q = (1/5, 0, 1/3), ×4, 17 cm⁻¹, 1.6 km/s, 27 ps, 3.6%; branch 1 at q = (0, 0, 1/3), ×2, 16 cm⁻¹, 1.9 km/s, 27 ps, 3.1%; branch 3 at q = (0, 0, 1/3), ×2, 21 cm⁻¹, 2.3 km/s, 18 ps, 3.1%; branch 1 at q = (1/5, 1/13, 1/3), ×8, 23 cm⁻¹, 1.9 km/s, 8.9 ps, 2.7%; branch 1 at q = (1/5, 0, 0), ×2, 11 cm⁻¹, 1.9 km/s, 37 ps, 2.5%; branch 3 at q = (0, 1/13, 0), ×2, 30 cm⁻¹, 3.9 km/s, 6.3 ps, 2.4%; branch 1 at q = (0, 1/13, 1/3), ×4, 20 cm⁻¹, 1.9 km/s, 13 ps, 2.3%. The modes nearest Γ also stand for the longer waves that the mesh misses, so their shares, and those of the lowest frequencies, depend on the mesh. The four-phonon rates are sampled at random, so the lifetime and share of a mode that is scattered mostly that way can be far off.", "It would be 14% higher without four-phonon scattering, the same with one isotope of each element, and the same by relaxation times, which treat every collision as resisting the flow. Tunnelling between modes gives 36% of it, or 0.27 W/(m K), which is left out of the shares of the heat above. Our own correction for the longest sound waves, which phono3py's mesh samples poorly, gives 10% of the conductivity. In grains of 100 nm, whose walls scatter every phonon, it is 0.69 W/(m K), or 91% as much. That includes 0.27 W/(m K) of tunnelling, which was calculated again with the walls' scattering added to the modes' widths. Of the heat in those grains, tunnelling aside, half is carried below 37 cm⁻¹ and nine tenths below 101, and the lowest three branches carry 53%. With tunnelling, the conductivity within such a grain is 0.53 W/(m K) along a, 1.15 along b and 0.39 along c. Tunnelling isn't calculated again for the mean values without four-phonon scattering and with one isotope of each element, but is held at 0.27 W/(m K).", "By the fitted force constants, the lowest optical mode at Γ is 38 cm⁻¹, with 61% of its kinetic energy on Sb (55% on Sb1), 24% on S and 14% on Fe; and the lowest mode of the waves that double the cell, at q = (0, 0, 1/2), is 22 cm⁻¹, moving the atoms mostly along a, with 60% of its kinetic energy on Sb (33% on Sb1 and 27% on Sb2), 28% on S and 12% on Fe. Under 40 cm⁻¹ the fit can be off by tens of cm⁻¹, and can hide a weak instability. A mode can be low because its atoms are heavy, so these shares needn't show which atom is held most loosely.", "At 600 K its phonons are strongly damped. Heat then also shifts their frequencies, which is left out, and can change the value by a third or more.", "Its harmonic spectrum, by frozen waves, leaves it unsettled whether any mode is imaginary.", "The remaining notes are on the crystal's structure and ground state.", "Without a U, the gap in r²SCAN of a compound with moments on an open d shell can be several times too narrow."]}, "run_times": {"this_property": ["Drawing of randomly displaced supercells: 5 s on 4 vCPUs (AMD EPYC).", "r²SCAN single point, 28 runs (spin-polarised): from 1.9 min (224 atoms, 1 k-point) to 12 min (168 atoms, 2×2×2 k-mesh) on 16 vCPUs, summing to 2.9 h.", "r²SCAN single point, 2 runs (280 atoms, 2×2×2 k-mesh, spin-polarised): 11 to 15 min each on 32 vCPUs (AMD EPYC).", "PBEsol+U single point, 3 runs (56 atoms, spin-polarised): from 21 s (12 k-points) to 52 s (45 k-points) on 16 vCPUs (AMD EPYC), summing to 98 s.", "PBEsol+U search for the lowest filling of the orbitals (56 atoms, 4 k-points, spin-polarised, light settings): 1.9 min on 16 vCPUs (AMD EPYC).", "PBEsol+U relaxation (56 atoms, 12 k-points, spin-polarised, 10 steps): 85 s on 16 vCPUs (AMD EPYC).", "PBEsol+U single point with band energies, 3 runs (56 atoms, 45 k-points, spin-polarised): from 51 s (bands at 14 k-points) to 2.6 min (bands at 70 k-points) on 16 vCPUs (AMD EPYC), summing to 5.2 min.", "PBEsol+U DFPT permittivity and Born charges with their ground state (56 atoms, 24 k-points, spin-polarised): 5.8 h on 32 vCPUs (Intel Xeon).", "phono3py and FourPhonon, phonon Boltzmann transport with three-phonon scattering and randomly sampled four-phonon processes, after a fit of force constants to given forces (28 atoms, 195 three-phonon q-points): 6.2 min on 16 vCPUs (AMD EPYC).", "Together these used 249 vCPU-hours."]}}